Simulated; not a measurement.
{"formula": "CoFeCrO4", "space_group": "P4_122", "property": "relaxed structure and formation energy", "method": {"name": "r²SCAN+U (U = 2.3 eV on Co, 2.5 eV on Fe and 1 eV on Cr)", "program": "dft", "known_error": "On oxides and halides with a U in our tests, it missed measured formation enthalpies by 0.03 eV per atom and volumes by 1% on average. Its competing phases and elements may have used any of our builds. Put on one zero, their energies agreed within 0.13 meV per atom in nine of ten, but about one magnetic run in fifty ended in another state."}, "notes": ["A learned potential took the relaxation's first steps, and DFT finished it. No distortion of lower symmetry was looked for, except any that an order of spins or orbitals brings, so the crystal may be unstable against one.", "The hull is built from a list of measured and predicted phases of these elements, in the same method. Most of those were relaxed by a learned potential and then loosely by DFT, which in a few left the potential's cell as it was.", "The energies of the metals with a U, and of O₂, F₂ and Cl₂, each have a shift that is fitted to measured formation enthalpies.", "A label such as O1 counts that element's sites, in the structure's order.", "The formation energy is relative to Co's fitted energy, Fe's fitted energy, Cr's fitted energy and O₂'s fitted energy.", "A non-collinear magnetic order, of which none was calculated, may be lower.", "In our tests on oxides, the gap in r²SCAN with a U missed measured ones by 0.5 eV on average, and was about as often too wide as too narrow.", "r²SCAN+U can choose the wrong magnetic order, or give one to a crystal that really has none."], "caution": "Some of these results are doubtful; see the notes after them.", "values": {"formation_energy_eV_per_atom": -1.856, "energy_above_hull_meV_per_atom": 8, "band_gap_eV": 1.72, "gap_is_direct": false, "least_direct_gap_eV": 2.07, "density_g_per_cm3": 5.17, "volume_Å3_per_atom": 10.58, "magnetic_order": "ferrimagnetic", "kind_of_order_is_decided_in_this_method": true, "net_moment_μB_per_formula_unit": 2.0, "dimensions_of_bonding": 3, "is_polar": false, "nearest_neighbours_Å": {"Co–O": 1.97, "Cr–O": 2.0, "Fe–O": 2.02}, "neighbours": {"Co": "4 O (2 at 1.97 and 2 at 1.98 Å) [CoO₄ tetrahedron]", "Fe": "6 O (2 at 2.02 and 4 at 2.03 Å) [FeO₆ octahedron, angles 84 to 96°]", "Cr": "6 O at 2.00 Å [CrO₆ octahedron, angles 84 to 95°]", "O1": "1 Co at 1.97 Å, 1 Cr at 2.00 Å and 2 Fe at 2.03 Å", "O2": "1 Co at 1.98 Å, 2 Cr at 2.00 Å and 1 Fe at 2.02 Å"}, "shortest_distances_of_other_pairs_Å": {"Cr–Cr": 2.96, "Fe–Cr": 2.97, "Fe–Fe": 2.98, "Co–Cr": 3.47, "Co–Fe": 3.47, "Co–Co": 3.63}, "lowest_mixture_of_other_formulas": [{"formula": "CoCr2O4", "space_group": "Fd-3m", "share_of_atoms": 0.5, "formation_energy_eV_per_atom": -2.13, "structure_is_from": "the Materials Project"}, {"formula": "CoFe2O4", "space_group": "Imma", "share_of_atoms": 0.5, "formation_energy_eV_per_atom": -1.6, "structure_is_from": "the Materials Project"}], "energy_above_that_mixture_meV_per_atom": 8}, "measured": ["Measured on CoFeCrO4 (spinel, Fd-3m): saturation moment per atom 0.143 μB (4 K)."], "structure": {"cell": {"a": 5.943, "c": 8.392}, "sites": [["Co", "4c", 0.2512, 0.2512, 0.375], ["Fe", "4a", 0, 0.2516, 0], ["Cr", "4b", 0.5, 0.2514, 0], ["O", "8d", 0.0224, 0.2533, 0.7585], ["O", "8d", 0.2533, 0.4787, 0.9874]], "relaxed_in": "r²SCAN+U (U = 2.3 eV on Co, 2.5 eV on Fe and 1 eV on Cr)", "before_relaxation": {"source": "a calculated one from the Open Quantum Materials Database", "space_group": "P4_122", "cell": {"a": 5.928, "c": 8.343}, "sites": [["Co", "4c", 0.2514, 0.2514, 0.375], ["Fe", "4a", 0, 0.2489, 0], ["Cr", "4b", 0.5, 0.2497, 0], ["O", "8d", 0.0192, 0.2508, 0.7587], ["O", "8d", 0.2507, 0.4779, 0.9901]]}}, "notes_on_the_results": {"notes": ["Through its 4 O, Co shares corners with 6 Fe and 6 Cr. Through its 6 O, Fe shares edges with 2 Fe and 4 Cr, and corners with 6 Co. Through its 6 O, Cr shares edges with 4 Fe and 2 Cr, and corners with 6 Co.", "Another structure of this formula, one from the Materials Project in space group Imma, lies 7 meV per atom above the crystal.", "The relaxed crystal is itself among the listed phases, one from OQMD.", "In rougher runs, whose k-points may differ, another magnetic order lies only 0.6 meV per Co or Fe or Cr atom above the one that is given, and has a gap in r²SCAN+U that is about 0.3 eV narrower.", "In its magnetic order, a distortion shifts atoms by up to 0.01 Å, which is averaged out in the structure that is given.", "Occupations of the d shells' natural orbitals, out of 1 for each spin, with U = 2.3 eV on Co and 1 eV on Cr and 2.5 eV on Fe: Co, majority 0.99 × 5 and minority 0.99 × 2, 0.10 × 2, 0.09; Fe, majority 1.00 × 3, 0.99 × 2 and minority 0.28, 0.27, 0.09, 0.08 × 2; Cr, majority 0.98 × 3, 0.31 × 2 and minority 0.24 × 2, 0.09 × 3.", "The electrons with a U may settle in several states, and this is the lowest that a search found in this cell.", "The band gap runs from the top of the valence bands at Z in the majority spin to the bottom of the conduction bands at Γ in the other. The least direct gap within one spin lies at M."]}, "run_times": {"relaxation_and_ground_state": ["The learned potential PET-OMat, first guess at the structure, which DFT may not use (28 atoms): 14 s on 4 vCPUs (AMD EPYC).", "r²SCAN+U single point, 17 runs (28 atoms): from 22 s (36 k-points, light settings) to 55 s (36 k-points, spin-polarised) on 4 vCPUs (AMD EPYC), summing to 11 min.", "r²SCAN+U single point, 51 runs (spin-polarised): from 9 s (28 atoms, 36 k-points, light settings) to 59 s (28 atoms, 150 k-points) on 16 vCPUs (AMD EPYC), summing to 15 min.", "r²SCAN+U search for the lowest filling of the orbitals, 3 runs (28 atoms, 8 k-points, spin-polarised, light settings): 40 s to 10 min each on 4 vCPUs (AMD EPYC), summing to 14 min.", "r²SCAN+U relaxation, 4 runs (28 atoms, 36 k-points, spin-polarised): from 24 s to 35 s (both of those: 5 steps) on 16 vCPUs (AMD EPYC), summing to 1.9 min.", "r²SCAN+U single point with band energies, 2 runs (28 atoms, 150 k-points, spin-polarised): 53 s (bands at 25 k-points) and 84 s (bands at 78 k-points) on 16 vCPUs (AMD EPYC).", "Together these used 6.8 vCPU-hours."]}}